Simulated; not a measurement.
{"formula": "Cu2MnGeSe4", "space_group": "Pmn2_1", "property": "Bader charges", "method": {"name": "r²SCAN, with Bader's analysis of the density", "program": "our DFT code", "known_error": "In our tests on over 100 crystals, our DFT code's and VASP's mean charges of an element differed by 0.01 e in the median, and by about 0.3 e at most, in perchlorates, where our DFT code's match a calculation with all the electrons."}, "notes": ["A Bader charge is not an oxidation state: in a salt it's usually smaller, and in an alloy it also counts how the atoms share the space.", "Our own script averages the atoms' charges, and gives any maximum of the density on a bond between two like atoms of a non-metal or metalloid to those atoms.", "The remaining notes are on the crystal's structure and ground state.", "r²SCAN can choose the wrong magnetic order, or give one to a crystal that really has none."], "caution": "The crystal's structure or ground state is in some doubt; see the notes after the results.", "structure": {"cell": {"a": 7.981, "b": 6.835, "c": 6.551}, "sites": [["Cu", "4b", 0.2489, 0.173, 0], ["Mn", "2a", 0, 0.3419, 0.4932], ["Ge", "2a", 0, 0.671, 0.9933], ["Se", "2a", 0, 0.3377, 0.881], ["Se", "2a", 0, 0.6884, 0.3602], ["Se", "4b", 0.241, 0.8423, 0.8661]], "relaxed_in": "r²SCAN", "starting_structure": "a calculated one from the Open Quantum Materials Database"}, "values": {"mean_charges_e": {"Cu": 0.43, "Mn": 1.12, "Ge": 0.98, "Se": -0.74}, "mean_basin_volumes_Å3": {"Cu": 15.3, "Mn": 15.4, "Ge": 16.3, "Se": 29.1}}, "ground_state": {"method": "r²SCAN", "program": "our DFT code", "energy_above_hull_meV_per_atom": 12, "magnetic_order": "antiferromagnetic"}, "notes_on_the_results": {"notes": ["The remaining notes are on the crystal's structure and ground state.", "Without a U, the gap in r²SCAN of a compound with moments on an open d shell can be several times too narrow."]}, "run_times": {"this_property": ["Our DFT code, r²SCAN single point with Bader charges (32 atoms, 54 k-points, spin-polarised): 2.3 min on 16 vCPUs (AMD EPYC)."]}}